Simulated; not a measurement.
{"material": "amorphous SiO₂/largely crystalline HfO₂ with an oxide layer of Ti", "family": "dipole layers between amorphous silica and largely crystalline hafnia", "design": {"dopant": "Ti", "codopant": null, "share": 50}, "added_cations_1e14_per_cm2": {"Ti": 7.26}, "method": "Learned potentials made this structure. NEP89 quenched the two films, and PET-MAD relaxed them, and then, with every mass set to 25 u, melted the middle of the stack at 5000 K, held it at 3200 K for 4.5 ps, cooled it to 1400 K in 9 ps and then to 100 K, and relaxed it. r²SCAN at 500 eV (PAW, Γ point, dipole correction) then relaxed it for up to 12 steps, towards 0.12 eV/Å. Atoms tagged 0 stayed where the potentials put them, and those tagged 2 moved as one body. The undoped stacks' and crystalline oxides' values were calculated beforehand in the DFT code, with the same PAW files. A threshold shift is the vacuum step of a blank, which is the same stack with a layer of HfO₂, less this stack's.", "check_against_measurements": "This method missed its check: for six elements, differences between mean shifts were 0.32 V off, where 0.25 was allowed and predicting no change gives 0.44. That supports a large change's direction, and not its size. The other quantities are unchecked. Measured with Ti alone, in other stacks: about +0.25 V for 1 nm of its oxide (Maeng et al., Applied Physics Letters 96, 082905, 2010).", "limits": "There is no silicon channel, gate metal or fixed charge, and the layer was put at the interface by hand. The potentials have no explicit long-range electrostatics. PET-MAD's energies favour large dipoles more than r²SCAN's do, so it probably exaggerates differences between layers. The slab's free faces can set its gap. The melt's height is fixed by an assumed volume for each oxide, which the added thickness mostly repeats.", "note": "This is one small glass. Its step scatters from glass to glass by 0.6 to 1.2 V, depending on the layer, so only the mean of many is a prediction. A state's shares are as the DFT code divides it among the atoms, and another division would give other shares.", "zero_of_the_shifts": "The blank only adds HfO₂ to HfO₂, which should shift nothing, yet its vacuum step lies 0.26 ± 0.05 V from that of the stack with no layer, for an unknown cause. So the zero of these shifts is unsure by about that much, and those from the blank were mostly more negative than the measured ones. This layer's mean shift is negative from the blank and positive from the stack with no layer, so the calculation doesn't show which way it moves a threshold.", "threshold_shift_of_all_cells_V": {"mean": -0.029, "standard_error": 0.062, "cells": 127, "mean_from_the_stack_with_no_layer": 0.234}, "r2SCAN": {"vacuum_step_hafnia_less_silica_eV": -0.955, "slab_gap_eV": 3.204, "highest_filled_state_shares": {"Si": 0.0, "O": 0.96, "Hf": 0.04, "Ti": 0.0}, "lowest_empty_state_shares": {"Si": 0.0, "O": 0.21, "Hf": 0.03, "Ti": 0.76}, "threshold_shift_V": -0.292, "largest_force_left_eV_per_angstrom": 0.082, "dopants": {"Ti": {"effective_coordination_number": 4.18, "oxygen_bond_angstrom": 1.852, "share_of_its_oxygens_on_Si": 0.3, "share_of_its_oxygens_on_Hf": 0.56}}, "Si_O_Si_bridges": 44, "oxygens_on_one_Si": 8, "O_O_bonds": 0}, "structure_from_the_learned_potentials": {"cell_angstrom": [10.5, 10.5, 29.0], "elements": "Si O O O O O O Si O Si O O Si O Si Si O O O O O O O Si O Si Si Si O Si O O Si O Si O O O Si Si O O O O O O Si Si O O O O O O Si Si O O O O O Si Si O O O O Si O Si O Si Hf O O Hf O O Hf Hf Hf O O Hf O O Hf O O O O O O Hf Hf O O Hf O O O O O O O O Hf O O Hf O O Hf Hf O O Hf O O O O O O Hf O Hf O O O Hf O O O Hf Hf Hf Hf O O O O O Hf Hf O Ti O Ti Ti O Ti Ti O O O O O O O O O O O Ti O Ti Ti O", "tags": "111010101010111010011001010101100011111010010110000111001101001101000001211112221112221121212212111211121112221221221211222121111212212121212222111111111111111111111111", "positions_angstrom": [[7.383, 4.861, 11.971], [3.318, 1.928, 9.759], [1.907, 7.664, 20.063], [4.388, 4.452, 6.168], [1.966, 8.055, 12.152], [7.135, 4.186, 6.101], [9.997, 3.084, 11.882], [8.097, 5.47, 6.477], [10.019, 5.002, 18.139], [2.338, 1.19, 5.913], [6.528, 1.155, 9.921], [5.652, 2.505, 7.546], [5.517, 7.347, 9.738], [7.016, 6.692, 9.873], [10.116, 6.148, 11.888], [0.326, 8.301, 8.538], [8.19, 9.865, 11.202], [5.387, 7.601, 8.146], [7.51, 8.94, 7.079], [5.748, 0.104, 12.192], [4.544, 3.844, 11.003], [2.685, 3.723, 7.88], [7.8, 0.941, 7.67], [0.59, 3.638, 10.797], [9.202, 10.196, 5.524], [7.11, 0.587, 11.357], [0.176, 9.542, 5.855], [2.609, 8.311, 13.62], [9.549, 5.746, 5.776], [3.415, 2.698, 11.202], [9.958, 7.763, 11.811], [5.148, 8.707, 5.884], [6.307, 1.23, 8.317], [0.181, 9.492, 7.469], [1.82, 9.136, 10.932], [5.953, 5.579, 12.301], [9.492, 8.446, 9.428], [4.37, 6.367, 10.353], [7.324, 5.248, 9.184], [5.132, 10.328, 6.14], [8.577, 5.864, 12.224], [1.743, 5.409, 5.94], [5.978, 4.854, 8.382], [0.143, 5.231, 10.61], [0.517, 6.892, 7.747], [2.019, 3.47, 11.546], [4.471, 5.34, 11.611], [0.481, 6.482, 6.173], [0.49, 7.967, 5.388], [2.345, 2.781, 5.455], [3.814, 0.568, 5.595], [5.429, 8.636, 10.707], [1.648, 8.421, 9.488], [4.963, 2.105, 17.779], [2.765, 4.144, 6.31], [6.256, 7.944, 6.815], [7.537, 4.256, 10.462], [3.789, 1.158, 15.032], [8.501, 5.274, 8.052], [1.586, 9.228, 14.538], [6.557, 0.323, 5.478], [7.849, 10.387, 6.408], [4.588, 9.524, 11.78], [0.42, 9.986, 11.114], [1.267, 0.123, 5.283], [0.845, 2.795, 9.414], [5.297, 0.058, 7.766], [2.272, 2.344, 8.626], [1.971, 1.234, 7.496], [5.749, 4.013, 6.992], [7.004, 6.656, 6.197], [9.554, 9.061, 10.929], [10.058, 2.236, 23.282], [10.316, 0.371, 19.509], [4.808, 3.967, 19.592], [6.316, 3.59, 18.012], [8.625, 6.333, 16.456], [3.66, 3.985, 23.708], [2.217, 7.483, 22.187], [4.808, 5.733, 23.275], [2.19, 1.874, 16.116], [6.784, 7.73, 17.733], [2.14, 6.075, 17.919], [10.056, 5.735, 23.29], [6.058, 5.734, 21.69], [6.1, 0.483, 23.656], [8.614, 0.843, 18.687], [2.129, 4.031, 20.084], [8.908, 7.486, 23.717], [2.844, 0.51, 19.898], [8.911, 0.492, 23.716], [7.695, 1.708, 12.313], [8.909, 3.984, 23.712], [4.806, 9.23, 23.28], [0.159, 8.924, 19.614], [0.807, 9.228, 21.705], [7.184, 5.076, 19.197], [5.173, 0.433, 16.505], [9.186, 9.139, 15.469], [0.851, 3.987, 23.655], [5.639, 6.316, 15.049], [3.341, 5.46, 12.728], [9.933, 7.015, 19.718], [3.335, 9.232, 21.893], [7.338, 0.31, 20.072], [8.745, 8.961, 18.439], [1.055, 5.671, 19.472], [8.587, 2.236, 21.893], [0.851, 0.485, 23.655], [7.473, 7.485, 22.183], [3.127, 0.221, 17.145], [3.659, 7.483, 23.707], [10.058, 9.234, 23.292], [5.342, 5.961, 19.703], [8.586, 9.237, 21.906], [3.332, 5.734, 21.891], [1.828, 7.372, 16.539], [0.814, 2.234, 21.699], [5.171, 5.723, 17.674], [4.635, 7.88, 19.648], [0.806, 5.738, 21.703], [3.338, 2.232, 21.898], [6.1, 3.99, 23.655], [6.411, 9.057, 19.565], [3.66, 0.481, 23.711], [3.233, 9.362, 18.705], [5.147, 9.98, 18.371], [2.246, 2.842, 17.769], [0.763, 5.806, 15.667], [7.474, 0.486, 22.188], [7.212, 7.315, 20.139], [8.585, 5.736, 21.902], [6.099, 7.48, 23.651], [8.429, 6.508, 18.509], [7.471, 3.986, 22.183], [3.349, 2.5, 19.319], [4.806, 2.233, 23.287], [3.686, 8.042, 16.928], [6.06, 2.24, 21.705], [7.972, 2.658, 18.495], [0.85, 7.486, 23.665], [6.06, 9.229, 21.698], [2.222, 3.983, 22.182], [2.223, 0.482, 22.184], [3.215, 9.955, 10.997], [5.318, 7.214, 16.559], [2.078, 3.543, 14.823], [9.078, 2.55, 13.342], [9.764, 4.939, 16.209], [2.689, 7.002, 14.606], [0.0, 10.248, 14.894], [7.739, 9.062, 16.592], [9.864, 0.924, 13.716], [7.482, 3.919, 13.302], [6.031, 9.029, 15.834], [9.512, 3.592, 14.934], [6.258, 1.21, 14.93], [6.877, 4.023, 16.16], [4.085, 8.917, 13.227], [7.408, 0.263, 17.121], [0.558, 5.634, 13.086], [0.461, 0.905, 16.168], [1.245, 8.82, 17.876], [2.019, 5.15, 14.021], [3.795, 1.715, 12.37], [6.242, 4.635, 14.627], [4.996, 1.793, 13.825], [4.885, 3.573, 14.222]]}, "structure_after_r2SCAN": {"cell_angstrom": [10.5, 10.5, 29.0], "elements": "Si O O O O O O Si O Si O O Si O Si Si O O O O O O O Si O Si Si Si O Si O O Si O Si O O O Si Si O O O O O O Si Si O O O O O O Si Si O O O O O Si Si O O O O Si O Si O Si Hf O O Hf O O Hf Hf Hf O O Hf O O Hf O O O O O O Hf Hf O O Hf O O O O O O O O Hf O O Hf O O Hf Hf O O Hf O O O O O O Hf O Hf O O O Hf O O O Hf Hf Hf Hf O O O O O Hf Hf O Ti O Ti Ti O Ti Ti O O O O O O O O O O O Ti O Ti Ti O", "tags": "111010101010111010011001010101100011111010010110000111001101001101000001211112221112221121212212111211121112221221221211222121111212212121212222111111111111111111111111", "positions_angstrom": [[7.529, 4.845, 11.934], [3.343, 1.917, 9.732], [2.438, 7.596, 19.907], [4.388, 4.452, 6.168], [2.135, 7.974, 12.022], [7.135, 4.186, 6.101], [10.073, 3.073, 11.867], [8.097, 5.47, 6.477], [10.44, 4.844, 18.096], [2.338, 1.19, 5.913], [6.571, 1.145, 9.914], [5.652, 2.505, 7.546], [5.585, 7.348, 9.726], [7.06, 6.664, 9.853], [10.24, 6.17, 11.897], [0.326, 8.301, 8.538], [8.346, 9.94, 11.234], [5.387, 7.601, 8.146], [7.51, 8.94, 7.079], [5.88, 0.07, 12.179], [4.586, 3.857, 10.902], [2.685, 3.723, 7.88], [7.8, 0.941, 7.67], [0.676, 3.646, 10.808], [9.202, 10.196, 5.524], [7.212, 0.611, 11.334], [0.176, 9.542, 5.855], [2.773, 8.282, 13.485], [9.549, 5.746, 5.776], [3.502, 2.682, 11.174], [10.099, 7.802, 11.891], [5.148, 8.707, 5.884], [6.307, 1.23, 8.317], [0.181, 9.492, 7.469], [1.95, 9.111, 10.859], [6.071, 5.483, 12.278], [9.547, 8.436, 9.496], [4.45, 6.416, 10.421], [7.34, 5.214, 9.18], [5.132, 10.328, 6.14], [8.665, 5.932, 12.076], [1.743, 5.409, 5.94], [5.978, 4.854, 8.382], [0.285, 5.25, 10.625], [0.517, 6.892, 7.747], [2.1, 3.432, 11.562], [4.579, 5.308, 11.604], [0.481, 6.482, 6.173], [0.49, 7.967, 5.388], [2.345, 2.781, 5.455], [3.814, 0.568, 5.595], [5.593, 8.686, 10.616], [1.704, 8.438, 9.41], [5.401, 1.956, 17.717], [2.765, 4.144, 6.31], [6.256, 7.944, 6.815], [7.605, 4.209, 10.433], [4.117, 1.023, 14.926], [8.501, 5.274, 8.052], [1.843, 9.374, 14.282], [6.557, 0.323, 5.478], [7.849, 10.387, 6.408], [4.724, 9.51, 11.703], [0.572, 9.981, 11.105], [1.267, 0.123, 5.283], [0.87, 2.793, 9.427], [5.297, 0.058, 7.766], [2.272, 2.344, 8.626], [1.971, 1.234, 7.496], [5.749, 4.013, 6.992], [7.004, 6.656, 6.197], [9.686, 9.083, 10.983], [10.618, 2.128, 23.135], [10.793, 0.268, 19.387], [5.255, 3.82, 19.49], [6.771, 3.431, 17.952], [8.982, 6.086, 16.39], [4.22, 3.877, 23.562], [2.777, 7.375, 22.04], [5.368, 5.625, 23.128], [2.501, 1.684, 16.008], [7.251, 7.616, 17.61], [2.568, 5.909, 17.8], [10.616, 5.627, 23.144], [6.618, 5.626, 21.543], [6.66, 0.375, 23.509], [9.125, 0.718, 18.489], [2.625, 3.919, 19.94], [9.468, 7.378, 23.57], [3.3, 0.382, 19.798], [9.471, 0.384, 23.57], [7.681, 1.785, 12.298], [9.469, 3.876, 23.565], [5.366, 9.123, 23.134], [0.607, 8.827, 19.521], [1.367, 9.12, 21.558], [7.623, 4.946, 19.111], [5.524, 0.309, 16.401], [9.557, 8.943, 15.344], [1.411, 3.879, 23.508], [5.87, 6.242, 14.985], [3.48, 5.383, 12.75], [10.419, 6.909, 19.596], [3.895, 9.124, 21.746], [7.865, 0.212, 19.91], [9.191, 8.883, 18.309], [1.5, 5.521, 19.354], [9.147, 2.128, 21.746], [1.411, 0.377, 23.508], [8.033, 7.377, 22.037], [3.504, 0.097, 17.07], [4.219, 7.375, 23.561], [10.618, 9.127, 23.145], [5.748, 5.804, 19.634], [9.146, 9.129, 21.759], [3.892, 5.626, 21.745], [2.192, 7.246, 16.489], [1.374, 2.126, 21.553], [5.592, 5.64, 17.622], [5.13, 7.744, 19.557], [1.366, 5.63, 21.556], [3.898, 2.124, 21.752], [6.66, 3.882, 23.509], [6.907, 8.965, 19.426], [4.22, 0.373, 23.565], [3.674, 9.182, 18.66], [5.564, 9.836, 18.272], [2.667, 2.704, 17.612], [1.102, 5.641, 15.658], [8.034, 0.378, 22.042], [7.744, 7.241, 20.009], [9.145, 5.628, 21.755], [6.659, 7.372, 23.504], [8.868, 6.382, 18.436], [8.031, 3.879, 22.036], [3.793, 2.349, 19.151], [5.366, 2.126, 23.141], [4.048, 7.924, 16.856], [6.62, 2.132, 21.558], [8.48, 2.541, 18.284], [1.41, 7.378, 23.518], [6.62, 9.122, 21.551], [2.782, 3.875, 22.036], [2.783, 0.374, 22.038], [3.346, 9.932, 10.929], [5.697, 7.127, 16.516], [2.268, 3.388, 14.727], [9.197, 2.497, 13.337], [10.123, 4.729, 16.186], [2.802, 7.018, 14.506], [0.221, 10.2, 14.761], [8.111, 8.957, 16.467], [9.921, 0.831, 13.632], [7.756, 3.986, 13.306], [6.379, 8.922, 15.751], [9.758, 3.411, 14.904], [6.584, 1.143, 14.85], [7.122, 3.892, 16.079], [4.274, 8.824, 13.114], [7.802, 0.143, 16.998], [0.626, 5.596, 13.116], [0.699, 0.806, 16.096], [1.64, 8.704, 17.77], [2.134, 5.024, 13.986], [3.977, 1.715, 12.317], [6.443, 4.546, 14.591], [5.309, 1.672, 13.708], [5.136, 3.446, 14.145]]}, "run_times": ["melt and quench of 2 cells with the learned potential PET-MAD, 64 runs (168 atoms): 2,288 to 5,323 s each on 4 vCPUs (AMD EPYC, Intel Xeon).", "r²SCAN relaxation, 128 runs (168 atoms): 71 to 881 s each on 16 vCPUs (AMD EPYC, Intel Xeon).", "HSE06 single point, 4 runs (168 atoms): 429 to 846 s each on 16 vCPUs (AMD EPYC, Intel Xeon)."]}